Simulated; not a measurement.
{"formula": "NiPd14Ag", "space_group": "Amm2", "property": "Bader charges", "method": {"name": "r²SCAN, with Bader's analysis of the density", "program": "our DFT code", "known_error": "In our tests on over 100 crystals, our DFT code's and VASP's mean charges of an element differed by 0.01 e in the median, and by about 0.3 e at most, in perchlorates, where our DFT code's match a calculation with all the electrons."}, "notes": ["Sites are numbered by element in the order of the structure's list, and are given only where an element's atoms differ by 0.05 e or more.", "A Bader charge is not an oxidation state: in a salt it's usually smaller, and in an alloy it also counts how the atoms share the space.", "Our own script averages the atoms' charges, and gives any maximum of the density on a bond between two like atoms of a non-metal or metalloid to those atoms.", "Electrons between the atoms, as in an electride, count as an atom's unless the density has a maximum there.", "The remaining notes are on the crystal's structure and ground state.", "r²SCAN can give a metal moments that are too large, or that the real one lacks, and can choose the wrong order."], "structure": {"cell": {"a": 9.078, "b": 5.512, "c": 9.544}, "sites": [["Ni", "2a", 0, 0, 0], ["Pd", "2b", 0.5, 0, 0.1732], ["Pd", "2b", 0.5, 0, 0.6735], ["Pd", "4c", 0.2457, 0, 0.8407], ["Pd", "4c", 0.2516, 0, 0.3392], ["Pd", "4d", 0, 0.2496, 0.255], ["Pd", "4e", 0.5, 0.2492, 0.9237], ["Pd", "8f", 0.2474, 0.2471, 0.0893], ["Ag", "2a", 0, 0, 0.5044]], "relaxed_in": "r²SCAN", "starting_structure": "a calculated one from the Alexandria database"}, "values": {"mean_charges_e": {"Ni": 0.43, "Pd": -0.04, "Ag": 0.11}, "charges_of_unlike_sites_e": {"Pd1": 0.0, "Pd2": 0.0, "Pd3": -0.05, "Pd4": -0.02, "Pd5": -0.1, "Pd6": -0.01, "Pd7": -0.05}, "mean_basin_volumes_Å3": {"Ni": 11.6, "Pd": 15.2, "Ag": 14.7}}, "ground_state": {"method": "r²SCAN", "program": "our DFT code", "energy_above_hull_meV_per_atom": 33, "magnetic_order": "ferromagnetic"}, "run_times": {"this_property": ["Our DFT code, r²SCAN single point with Bader charges, with its SCF unconverged (16 atoms, 1,008 k-points, spin-polarised): 34 min on 16 vCPUs (Intel Xeon).", "Our DFT code, r²SCAN single point with Bader charges (16 atoms, 1,008 k-points, spin-polarised): 25 min on 32 vCPUs (Intel Xeon).", "Together these used 23 vCPU-hours."]}}